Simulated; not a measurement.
{"formula": "K3CdBr5", "space_group": "I4/mcm", "property": "spin–orbit splittings at the band edges", "method": {"name": "r²SCAN with spin–orbit coupling", "program": "dft", "known_error": "In our tests on 11 semiconductors with no atom heavier than tellurium, r²SCAN's split-off energies were typically 5% under the measured ones (in Carrier and Wei, arXiv:cond-mat/0403409), while its gaps are usually too narrow, and its spin splittings have had only one test against measurement (Sakano et al., arXiv:1205.3005)."}, "notes": ["The bands, and so the gap, were made self-consistent with spin–orbit coupling, with no atom moved.", "The crystal has an inversion, which with time reversal keeps every level twofold, so no band's spins are split.", "Coordinates of k are in the reciprocal axes of the conventional cell.", "The remaining notes are on the crystal's structure and ground state.", "The gap of a halide in r²SCAN+rVV10 is typically 25 to 35% too narrow, by our tests."], "structure": {"cell": {"a": 8.643, "c": 15.572}, "sites": [["K", "4a", 0, 0, 0.25], ["K", "8h", 0.1519, 0.6519, 0], ["Cd", "4b", 0, 0.5, 0.25], ["Br", "4c", 0, 0, 0], ["Br", "16l", 0.1631, 0.6631, 0.3552]], "relaxed_in": "r²SCAN+rVV10", "starting_structure": "a calculated one from the Alexandria database"}, "values": {"r²SCAN_gap_without_the_coupling_eV": 3.34, "r²SCAN_gap_with_the_coupling_eV": 3.3, "valence_top_at": "zone-boundary point k = (0, 0, 1)", "conduction_bottom_at": "Γ", "valence_spin_splitting_meV": 0, "valence_spin_splitting_coefficient_α_eV_Å": 0, "conduction_spin_splitting_meV": 0, "conduction_spin_splitting_coefficient_α_eV_Å": 0}, "ground_state": {"method": "r²SCAN+rVV10", "program": "dft", "energy_above_hull_meV_per_atom": 47, "magnetic_order": "none"}, "notes_on_the_results": {"notes": ["Without the coupling, neither edge is a threefold level that lies clear of the other bands, so no split-off energy is given."]}, "run_times": {"this_property": ["r²SCAN single point, 2 runs (18 atoms): 6 s (16 k-points) and 15 s (75 k-points) on 4 vCPUs (Intel Xeon).", "r²SCAN single point with band energies (18 atoms, 16 k-points, bands at 38 k-points): 16 s on 16 vCPUs (Intel Xeon).", "r²SCAN single point with band energies, 2 runs (18 atoms, 16 k-points): 12 s (bands at 6 k-points) and 13 s (bands at 12 k-points) on 4 vCPUs (Intel Xeon).", "r²SCAN+SOC single point with band energies (18 atoms, 16 k-points, with a search for the band edges over many further k-points): 29 s on 16 vCPUs (Intel Xeon).", "Together these used 15 vCPU-minutes."]}}